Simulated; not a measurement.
{"formula": "TlPuH2Br8", "space_group": "P-1", "property": "refractive index and optical absorption", "method": {"name": "r²SCAN+rVV10 by independent particles, moved to HSE06's gap, without excitons, local fields, phonons or spin–orbit coupling", "program": "dft", "known_error": "We have no test on magnets, and in our tests on 54 other crystals with direct gaps over 1.2 eV, it missed the refractive index measured below the gap by 3% on average."}, "notes": ["Spin–orbit coupling, which is left out, splits a partly filled f shell, and may change the gap and this spectrum markedly.", "The onsets share the error of HSE06's gap. We have no test on such magnets, and in our tests on four magnetic dioxides of actinides HSE06 missed the measured gap by 0.3 eV on average.", "The remaining notes are on the crystal's structure and ground state.", "A partly filled 5f shell has several states in r²SCAN, and a calculation can end in one that is up to 0.1 eV per atom above the lowest, with another gap and another ranking of the magnetic orders.", "r²SCAN puts the filled 5f levels of plutonium too high and the empty ones too low, so the real gap may be much wider than r²SCAN's, as it was by 1.5 to 2 eV in our tests of three dioxides.", "r²SCAN+rVV10 can choose the wrong magnetic order, or give one to a crystal that really has none."], "caution": "The crystal's structure or ground state is in some doubt; see the notes after the results.", "structure": {"cell": {"a": 6.658, "b": 7.174, "c": 9.049, "alpha": 106.52, "beta": 86.48, "gamma": 115.08}, "sites": [["Tl", "1a", 0, 0, 0], ["Pu", "1b", 0, 0, 0.5], ["H", "2i", 0.4517, 0.552, 0.7806], ["Br", "2i", 0.0953, 0.7729, 0.2369], ["Br", "2i", 0.0309, 0.7421, 0.653], ["Br", "2i", 0.4326, 0.2597, 0.5726], ["Br", "2i", 0.4533, 0.7149, 0.92]], "relaxed_in": "r²SCAN+rVV10", "starting_structure": "a calculated one from the Alexandria database"}, "values": {"refractive_index_at_long_wavelengths": 2.2, "electronic_permittivity": 4.85, "refractive_index_at_589_nm": 1.98, "refractive_index_at_589_nm_by_polarisation": {"at 58° from b": 1.86, "at 15° from c": 1.98, "at 28° from a": 2.11}, "birefringence_at_long_wavelengths": 0.197, "birefringence_at_589_nm": 0.249, "abbe_number": null, "onset_of_direct_absorption_at_1_per_μm_eV": 1.27, "onset_above_band_gap_eV": 0.22, "onset_of_direct_absorption_at_10_per_μm_eV": 1.53, "direct_absorption_at_589_nm_per_μm": 11, "efficiency_of_an_ideal_solar_cell_0.5_μm_thick_by_direct_absorption_percent": 26.0}, "ground_state": {"method": "r²SCAN+rVV10", "program": "dft", "energy_above_hull_meV_per_atom": 70, "magnetic_order": "antiferromagnetic"}, "notes_on_the_results": {"notes": ["Every transition is moved up by 0.52 eV, which makes the least direct gap 1.08 eV, as in HSE06. The band gap in HSE06 is 1.05 eV, and without phonons nothing is absorbed between the two.", "The transition across r²SCAN+rVV10's least direct gap is forbidden or nearly so: its Kane energy 2|p|²/m is under 0.01 eV. No transition at that point up to 3.0 eV higher has a mean Kane energy of 1 eV.", "The polarisations' onsets lie close together: their spread, from where one reaches 1 per μm to where all do, is 0.06 eV.", "Up to 8 eV, the mean ε₂, smoothed by 0.1 eV, has peaks of 2.8 at 1.6 eV, 2.8 at 4.1 eV, 3.8 at 5.8 eV and 4.5 at 7.2 eV.", "Light of 589 nm lies above the direct gap, so the index there is the real part of a complex one, which we haven't tested and which can change fast with the wavelength. The mean index doesn't rise from 656 nm to 486, where it is 2.09 and 2.04, so it has no Abbe number.", "Sunlight (AM1.5G) offers 45.7 mA/cm² above the band gap of 1.05 eV, of which a film 500 nm thick on a mirror, with no reflection at its front, absorbs 37.5. With only the radiative loss of a perfect absorber with that gap, a film's efficiency would be 26.0%.", "In a magnet one shift for all transitions is crude, and those within an ion's own shell, which colour many such crystals, are missing. Local fields would lower the index and the absorption most for light polarised perpendicular to its chains. With Tl and Pu, spin–orbit coupling could lower the edge by anything from almost nothing to about 1.2 eV, and no value from this spectrum is corrected for that. If p, d or f levels of Tl and Pu form a band edge, spin–orbit coupling mixes them, which can brighten a weak or forbidden transition, though not one that parity forbids. r²SCAN+rVV10 misplaces the f levels of Pu, so the transitions from or to them are unreliable.", "The remaining notes are on the crystal's structure and ground state.", "The ground state's moments on plutonium are the spins alone, without the orbital moments that spin–orbit coupling brings. The real moments on plutonium, and their order, may be quite different, or they may vanish."]}, "run_times": {"this_property": ["HSE06 single point with band energies (24 atoms, 12 k-points, bands at 9 k-points, spin-polarised): 39 min on 32 vCPUs (Intel Xeon).", "PBEsol+U single point, 2 runs (24 atoms, 4 k-points, spin-polarised): 51 to 57 s each on 4 vCPUs (Intel Xeon).", "PBEsol+U search for the lowest filling of the orbitals (24 atoms, 4 k-points, spin-polarised, light settings): 2.9 min on 4 vCPUs (Intel Xeon).", "HSE06 single point (24 atoms, 12 k-points, spin-polarised): 30 min on 32 vCPUs (Intel Xeon).", "r²SCAN+rVV10 single point with independent-particle optics, with its SCF unconverged (24 atoms, 60 k-points, 154 empty bands, spin-polarised): 5.7 min on 16 vCPUs (AMD EPYC).", "r²SCAN+rVV10 single point with independent-particle optics (24 atoms, 60 k-points, 154 empty bands, k·p interpolation between the k-points, spin-polarised): 44 min on 32 vCPUs (Intel Xeon).", "r²SCAN+rVV10 single point with independent-particle optics (24 atoms, 60 k-points, 1 k-point for the optics, 63 empty bands, spin-polarised): 27 min on 16 vCPUs (Intel Xeon).", "Together these used 69 vCPU-hours."]}}